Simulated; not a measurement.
{"formula": "Y2Ni2Pt5Zn", "space_group": "P4/mbm", "property": "Bader charges", "method": {"name": "r²SCAN, with Bader's analysis of the density", "program": "our DFT code", "known_error": "In our tests on over 100 crystals, our DFT code's and VASP's mean charges of an element differed by 0.01 e in the median, and by about 0.3 e at most, in perchlorates, where our DFT code's match a calculation with all the electrons."}, "notes": ["A Bader charge is not an oxidation state: in a salt it's usually smaller, and in an alloy it also counts how the atoms share the space.", "Our own script averages the atoms' charges, and gives any maximum of the density on a bond between two like atoms of a non-metal or metalloid to those atoms.", "Electrons between the atoms, as in an electride, count as an atom's unless the density has a maximum there.", "The values leave out spin–orbit coupling."], "caution": "The crystal's structure or ground state is in some doubt; see the notes after the results.", "structure": {"cell": {"a": 9.136, "c": 3.901}, "sites": [["Y", "4g", 0.1751, 0.6751, 0], ["Ni", "4g", 0.3767, 0.8767, 0], ["Pt", "2c", 0, 0.5, 0.5], ["Pt", "8j", 0.0679, 0.2047, 0.5], ["Zn", "2a", 0, 0, 0]], "relaxed_in": "r²SCAN", "starting_structure": "a calculated one from the Alexandria database"}, "values": {"mean_charges_e": {"Y": 1.81, "Ni": -0.03, "Pt": -0.81, "Zn": 0.5}, "mean_basin_volumes_Å3": {"Y": 13.4, "Ni": 11.2, "Pt": 20.2, "Zn": 12.6}}, "ground_state": {"method": "r²SCAN", "program": "our DFT code", "energy_above_hull_meV_per_atom": 37, "magnetic_order": "ferromagnetic"}, "notes_on_the_results": {"notes": ["The remaining notes are on the crystal's structure and ground state.", "DFT often gives a metal weak moments that the real one lacks, so this one's may not be real."]}, "run_times": {"this_property": ["Our DFT code, r²SCAN single point with Bader charges (20 atoms, 256 k-points, spin-polarised): 2.2 min on 16 vCPUs (Intel Xeon)."]}}